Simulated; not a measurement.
{"formula": "Cu2BeSnS4", "space_group": "I-42m", "property": "surface energy and band edges", "of": {"face": "(1 1 1)", "terminations": ["S, with S at 0.36 Å and 2 Cu at 0.62 Å beneath it as cut", "BeSn, with 2 S at 0.44 Å beneath it as cut"]}, "method": {"name": "r²SCAN on a slab", "program": "dft"}, "notes": ["The cut breaks 4.8 Cu–S (2.29 Å), 2.4 Be–S (2.13 Å) and 2.4 Sn–S (2.44 Å) bonds per nm², for the two new faces together.", "The slab's two sides differ, so its energy and stress are their means, and any pair of numbers is in the order of the terminations.", "The slab is bare and stoichiometric. A learned potential (PET-OMat) chose its cut.", "The values leave out spin–orbit coupling.", "The remaining notes are on the crystal's structure and ground state.", "r²SCAN puts Cu's and Ag's filled d levels too high, so such a compound's gap is typically 0.6 to 1.1 eV too narrow, and can close."], "caution": "Some of these results are doubtful; see the notes after them.", "structure": {"cell": {"a": 5.23, "c": 10.712}, "sites": [["Cu", "4d", 0, 0.5, 0.25], ["Be", "2a", 0, 0, 0], ["Sn", "2b", 0, 0, 0.5], ["S", "8i", 0.2243, 0.2243, 0.1255]], "relaxed_in": "r²SCAN", "starting_structure": "a calculated one, made by putting other elements into a structure from the Materials Project or the Crystallography Open Database and relaxing it with the learned potential PET-OMat", "slab": {"atoms": 72, "thickness_A": 15.7, "surface_cell": {"a": 7.4, "b": 11.92, "gamma": 108.1}}}, "values": {"mean_surface_energy_J_per_m2": null, "ionisation_energy_eV": null, "electron_affinity_eV": null}, "ground_state": {"method": "r²SCAN", "program": "dft", "energy_above_hull_meV_per_atom": 26, "magnetic_order": "none"}, "notes_on_the_results": {"notes": ["As cut, the slab seems to have an electric field inside, from a polar cut or from charge that passes between its sides, and it wasn't relaxed. Another termination of this face needn't have one. Such a field tilts a slab's levels, and makes its energy depend on its thickness. So its figures are unreliable, and none is given as a value."], "on_the_method": {"known_error": "None applies, since it gives no value."}}, "run_times": {"this_property": ["The learned potential PET-OMat, first guess at the structure, which DFT may not use (8 atoms): 8 s on 4 vCPUs (AMD EPYC).", "The learned potential PET-OMat, screening and relaxations of candidate slabs, 5 runs (at most 128 atoms): from 56 s (1 face) to 3.9 min (13 faces) on 16 vCPUs (Intel Xeon), summing to 8.4 min.", "r²SCAN single point, 18 runs: from 31 s (40 atoms, 25 k-points, cell with vacuum) to 8.2 min (96 atoms, 36 k-points, cell with vacuum) on 16 vCPUs (AMD EPYC), summing to 41 min.", "r²SCAN single point, 11 runs: from 18 s (8 atoms, 250 k-points) to 2.6 min (8 atoms, 1,452 k-points) on 4 vCPUs (AMD EPYC), summing to 9.9 min.", "r²SCAN relaxation in a fixed cell, 5 runs (cell with vacuum): from 17 s (24 atoms, 25 k-points, 5 steps) to 5.1 min (96 atoms, 16 k-points, 6 steps) on 16 vCPUs (AMD EPYC), summing to 11 min.", "r²SCAN single point with band energies (32 atoms, 36 k-points, bands at 28 k-points, cell with vacuum): 54 s on 16 vCPUs (AMD EPYC).", "r²SCAN single point with band energies, 2 runs (8 atoms, bands at 1 k-point): 9 s (5×5×5 k-mesh) and 9 s (147 k-points) on 4 vCPUs (AMD EPYC).", "HSE06 single point with band energies (8 atoms, 5×5×5 k-mesh, bands at 1 k-point): 19 s on 16 vCPUs (AMD EPYC).", "HSE06 single point (24 atoms, 16 k-points, cell with vacuum): 6.2 min on 16 vCPUs (AMD EPYC).", "HSE06 single point (64 atoms, 6 k-points, cell with vacuum): 65 min on 32 vCPUs (AMD EPYC).", "Together these used 53 vCPU-hours.", "These runs were for 7 cuts of its faces together."]}}